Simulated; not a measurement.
{"formula": "TiCo", "space_group": "Pm-3m", "property": "the elastic constants, and the bulk, shear and Young's moduli", "method": {"name": "small strains, starting from the crystal as relaxed in vdW-DF2", "program": "VASP 6.6.1", "run_in": "vdW-DF2", "as_run": ["VASP strained the relaxed crystal, in vdW-DF2."], "in_general": "The cell is strained slightly along each independent direction, its atoms are relaxed, and the elastic constants are read from the stresses, in the ground state's own method and magnetic order. The moduli are Hill's means for a dense polycrystal at 0 K. They say how a perfect crystal gives at first, and nothing of when it yields or breaks. Our DFT code, VASP or ABINIT gives the forces and stresses, and our own scripts fit the constants to them. Outside our DFT code they also relax the atoms, and they correct VASP's stress for its cutoff."}, "notes": ["VASP strained the relaxed crystal, in vdW-DF2."], "structure": {"cell": {"a": 3.038}, "sites": [["Ti", "1a", 0, 0, 0], ["Co", "1b", 0.5, 0.5, 0.5]], "relaxed_in": "vdW-DF2", "starting_structure": "a calculated one from the Materials Project"}, "values": {"bulk_modulus_in_GPa": 149, "shear_modulus_in_GPa": 58, "Young's_modulus_in_GPa": 154}, "notes_on_the_results": {"notes": ["Elastic constants in GPa (atoms relaxed under strains of about 2%): C₁₁ = 227, C₁₂ = 111, C₄₄ = 58.3.", "A polycrystal, by Hill's mean: bulk modulus 149 GPa, shear modulus 58.2 GPa, Young's modulus 154 GPa, Poisson's ratio 0.33."]}, "run_times": {"this_calculation": ["The learned potential PET-OMat, finite-difference Hessian to precondition DFT's relaxation, 3 runs (2 atoms): 1 s each on 4 vCPUs (AMD EPYC), summing to 3 s.", "VASP, vdW-DF2 relaxation in a fixed cell for the elastic constants, 3 runs (2 atoms, 27×27×27 k-mesh, spin-polarised, 1 step): 2.2 to 11 min each on 16 vCPUs (AMD EPYC), summing to 21 min.", "Together these used 5.6 vCPU-hours."]}}